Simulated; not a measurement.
{"formula": "CeZnSbO", "space_group": "P4/nmm", "property": "Bader charges", "method": {"name": "r²SCAN, with Bader's analysis of the density", "program": "our DFT code", "known_error": "In our tests on over 100 crystals, our DFT code's and VASP's mean charges of an element differed by 0.01 e in the median, and by about 0.3 e at most, in perchlorates, where our DFT code's match a calculation with all the electrons."}, "notes": ["A Bader charge is not an oxidation state: in a salt it's usually smaller, and in an alloy it also counts how the atoms share the space.", "Our own script averages the atoms' charges, and gives any maximum of the density on a bond between two like atoms of a non-metal or metalloid to those atoms.", "Electrons between the atoms, as in an electride, count as an atom's unless the density has a maximum there.", "The values leave out spin–orbit coupling.", "The remaining notes are on the crystal's structure and ground state.", "r²SCAN leaves the 4f electron of trivalent Ce at the Fermi level, which can make an insulator a metal. A partly filled 4f shell has several states in r²SCAN, and a calculation can end in one that is up to 0.1 eV per atom above the lowest.", "r²SCAN can give a metal moments that are too large, or that the real one lacks, and can choose the wrong order."], "caution": "The crystal's structure or ground state is in some doubt; see the notes after the results.", "values": {"mean_charges_e": {"Ce": 1.97, "Zn": 0.35, "Sb": -0.98, "O": -1.35}, "mean_basin_volumes_Å3": {"Ce": 19.9, "Zn": 15.8, "Sb": 34.6, "O": 13.5}}, "structure": {"origin_choice": 2, "cell": {"a": 4.191, "c": 9.551}, "sites": [["Ce", "2c", 0.25, 0.25, 0.3809], ["Zn", "2a", 0.75, 0.25, 0], ["Sb", "2c", 0.25, 0.25, 0.8199], ["O", "2b", 0.75, 0.25, 0.5]], "relaxed_in": "r²SCAN", "starting_structure": "a calculated one from the Materials Project"}, "ground_state": {"method": "r²SCAN", "program": "our DFT code", "energy_above_hull_meV_per_atom": 0, "magnetic_order": "ferromagnetic", "kind_of_order_is_decided_in_this_method": false}, "notes_on_the_results": {"notes": ["The remaining notes are on the crystal's structure and ground state.", "The magnetic order is undecided, since the lowest states are too close to rank with confidence.", "A distortion to a lower symmetry strains the crystal by up to 0.4% and shifts atoms by up to 0.03 Å, which is averaged out in the structure that is given.", "The ground state's bands, in r²SCAN, touch or overlap only slightly, and that functional can close a real gap."]}, "run_times": {"this_property": ["Our DFT code, r²SCAN single point with Bader charges (16 atoms, 280 k-points, spin-polarised): 13 min on 16 vCPUs (AMD EPYC)."]}}